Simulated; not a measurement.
{"formula": "AgBiSe2", "space_group": "R-3m", "property": "point defect", "of": {"defect": "V on Bi's site"}, "method": {"name": "DD-RSH-CAM supercell at one k-point, with the atoms held where r²SCAN left them after a search in PBEsol, and corrected for its size", "program": "Our DFT code for the hybrid's energies, with VASP 6.6.1 for the search and the defect's orbitals, our DFT code for the band gap and the permittivities, our DFT code for the step to the valence-band top, and pydefect 0.10.1 for the correction", "known_error": "Only four levels of V to Ni in semiconductors were checked, which were 0.5 eV from measured ones on average and up to 1.2. Any check of this hybrid's levels against measurement, here or in the notes, used r²SCAN's step from the supercell's highest filled level to the valence-band top. None was repeated with the hybrid's own step, which is used here. That step is calculated in our DFT code. Those checks against measurement, and any on this hybrid's levels in the notes, took its energies from VASP, and weren't repeated with our DFT code's, which are used here."}, "notes": ["Charges from +2 to −2 were calculated, in a supercell of 48 atoms whose images lie 10.9 Å apart. There, at one mean-value k-point, away from Γ, VASP relaxed 29 defect structures with PBEsol, and then, with r²SCAN, the best at each charge that the defect held. A relaxation stops, often at its first step in the second functional, once it is predicted to gain under 4 meV more in the first or 8 meV in the second, and that gain is counted. One that runs out of steps may have up to 50 meV left. The size correction (after Kumagai and Oba) uses a static permittivity of 41 to 105 by axis.", "Where V has a partly filled d or f shell, its levels are less sure, since its structures and spins come from semilocal functionals, and a hybrid too can misplace such a shell.", "Only the nearest neighbours are listed, so longer bonds may be left out.", "The remaining notes are on the crystal's structure and ground state.", "A measured crystal that otherwise matches it is reported with a distortion to a lower symmetry, which the calculated one lacks.", "r²SCAN puts Cu's and Ag's filled d levels too high, so such a compound's gap is typically 0.6 to 1.1 eV too narrow, and can close.", "With spin–orbit coupling a gap in r²SCAN is usually too narrow, so it needn't be nearer the real one than the gap without."], "caution": "The crystal's structure or ground state is in some doubt; see the notes after the results.", "values": {"host_band_gap_eV": 0.68, "stable_charges": [0, -1], "transition_levels": [{"charges": "0/-1", "above_valence_band_eV": 0.11, "below_conduction_band_eV": 0.56}]}, "structure": {"cell": {"a": 4.171, "c": 19.801}, "sites": [["Ag", "3a", 0, 0, 0], ["Bi", "3b", 0, 0, 0.5], ["Se", "6c", 0, 0, 0.2538]], "relaxed_in": "r²SCAN", "starting_structure": "a measured one from the Crystallography Open Database"}, "ground_state": {"method": "r²SCAN", "program": "our DFT code", "energy_above_hull_meV_per_atom": 0, "magnetic_order": "none"}, "notes_on_the_results": {"notes": ["VASP then ran DD-RSH-CAM on four of the defect's structures and on the perfect cell, with the atoms held. Those are the states that were stable in r²SCAN or might become so, with any other spin that lay lowest in PBEsol but that neither of the two could hold, and the hybrid hasn't tested any other charge. The valence-band top is the perfect cell's highest level, moved by DD-RSH-CAM's own step from its k-point to the true top, and the gap of 0.7 eV is DD-RSH-CAM's by our DFT code. These values leave out spin–orbit coupling, which narrows the ground state's gap by 0.28 eV. The step from the perfect cell's highest filled level to the valence-band top is 0.51 eV, by two DD-RSH-CAM runs in our DFT code on r²SCAN's structures: the perfect supercell at its one k-point, and the crystal's own cell on a k-mesh. Having only one k-point shifts that level, usually downwards through the exact exchange, and counting the step from it cancels that error. DD-RSH-CAM's share of exact exchange falls from 100% at short range to 5% at long range, which is the inverse of the crystal's electronic permittivity, and is half way between at 0.4 Å. Our DFT code then ran each of VASP's DD-RSH-CAM supercells again, with its own PAW files, starting from VASP's spins, and sought no other spin. The hybrid's energies and forces, the potentials for its size corrections and the perfect cell's levels are all our DFT code's. VASP's runs give only the shapes and heights of the defect's orbitals, which decide whether a state counts, and the atoms' shares of the spin.", "As the Fermi level rises through the gap, the defect's charge goes from 0 to −1. (0/−1) lies 0.11 eV above the valence-band top and 0.56 eV below the conduction-band bottom. No positive state was found to be stable in the gap.", "Counting from the valence-band top, the study from r²SCAN's energies, in HSE06's gap of 0.7 eV, has (0/−1) at 0.40 eV. That puts (0/−1) 0.33 eV below HSE06's conduction-band bottom.", "At a charge of 0, with two unpaired electrons and 88% of the atoms' spin on one V, it has 6 Se at 2.63 to 2.67 Å, where Bi had 6 Se at 2.96 Å. At a charge of −1, with three unpaired electrons and 94% of the atoms' spin on one V, it has 6 Se at 2.70 to 2.75 Å, where Bi had 6 Se at 2.96 Å.", "In DD-RSH-CAM some of the charge is in a band at a charge of +2 and +1, so those are left out.", "The remaining notes are on the crystal's structure and ground state.", "The crystal's relaxation began in space group P-3m1 with 12 atoms in the primitive cell, and ended within 0.03 Å of the higher symmetry of space group R-3m.", "Learned potentials relaxed some other structures of this formula and put them higher, and DFT didn't calculate them, so one may still be lower."]}, "run_times": {"this_property": ["Our DFT code, r²SCAN DFPT permittivity and Born charges with their ground state (4 atoms, 256 k-points, 1,372-point k-mesh for the density and further k-points of its own for the field's response): 2.6 min on 4 vCPUs (AMD EPYC).", "Our DFT code, RPA@r²SCAN dielectric matrix at one q-point with its ground state (4 atoms, 4 k-points, 892 empty bands, 150 eV screening cutoff): 10 s on 4 vCPUs (AMD EPYC).", "Our DFT code, DD-RSH-CAM single point, 2 runs (4 atoms, 196 k-points): 24 to 29 s each on 16 vCPUs (AMD EPYC).", "Our DFT code, DD-RSH-CAM's screened stand-in single point with band energies (4 atoms, 196 k-points, bands at 7 k-points): 84 s on 16 vCPUs (AMD EPYC).", "Our DFT code, HSE06 single point with band energies (4 atoms, 196 k-points, bands at 7 k-points): 80 s on 16 vCPUs (AMD EPYC).", "Our DFT code, HSE06 single point (4 atoms, 196 k-points): 23 s on 16 vCPUs (AMD EPYC).", "Our DFT code, r²SCAN single point with band energies (4 atoms, 196 k-points, bands at 4 k-points): 7 s on 4 vCPUs (AMD EPYC).", "Our DFT code, r²SCAN DFPT Γ-point phonons, permittivity and Born charges with their ground state (4 atoms, 256 k-points, 1,372-point k-mesh for the density and further k-points of its own for the field's response): 53 s on 16 vCPUs (AMD EPYC).", "pydefect, finite-size charge corrections, 33 runs: 2 to 5 s each on 4 vCPUs, summing to 81 s.", "Our DFT code, DD-RSH-CAM single point of the perfect supercell for the step to the valence-band top (48 atoms, 1 k-point): 55 s on 16 vCPUs (Intel Xeon).", "Our DFT code, DD-RSH-CAM single point with band edges for the step to the valence-band top (4 atoms, 196 k-points): 35 s on 16 vCPUs (Intel Xeon).", "Our DFT code, DD-RSH-CAM single point of a supercell, 5 runs (48 atoms, 1 k-point): from 5.9 min to 26 min (spin-polarised) on 4 vCPUs (Intel Xeon), summing to 63 min.", "Its runs, timed or not, include those on the perfect crystal, and the semilocal search for the defect's structures."]}}